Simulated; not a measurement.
{"formula": "NiV3(PO4)6", "space_group": "P1", "property": "relaxed structure and formation energy", "method": {"name": "r²SCAN+U (U = 2.4 eV on Ni and 1 eV on V)", "program": "dft", "known_error": "On oxides and halides with a U in our tests, it missed measured formation enthalpies by 0.03 eV per atom and volumes by 1% on average. Its competing phases and elements may have used any of our builds. Put on one zero, their energies agreed within 0.13 meV per atom in nine of ten, but about one magnetic run in fifty ended in another state."}, "notes": ["The hull is built from a list of measured and predicted phases of these elements, in the same method. Most of those were relaxed by a learned potential and then loosely by DFT, which in a few left the potential's cell as it was.", "The energies of the metals with a U, and of O₂, F₂ and Cl₂, each have a shift that is fitted to measured formation enthalpies.", "A label such as V1 counts that element's sites, in the structure's order.", "The formation energy is relative to Ni's fitted energy, V's fitted energy, black P (measured enthalpies usually start from red P or else from white P, which lies higher) and O₂'s fitted energy.", "In our tests on oxides, the gap in r²SCAN with a U missed measured ones by 0.5 eV on average, and was about as often too wide as too narrow.", "r²SCAN+U can choose the wrong magnetic order, or give one to a crystal that really has none.", "With a U, an order of the d orbitals can distort a crystal far more than it really does."], "caution": "Some of these results are doubtful; see the notes after them.", "structure": {"cell": {"a": 8.195, "b": 8.241, "c": 8.537, "alpha": 61.47, "beta": 89.79, "gamma": 60.5}, "sites": [["Ni", "1a", 0, 0, 0], ["V", "1a", 0.2161, 0.5616, 0.6549], ["V", "1a", 0.4918, 0.0112, 0.4852], ["V", "1a", 0.7108, 0.5732, 0.1382], ["P", "1a", 0.1052, 0.0693, 0.3093], ["P", "1a", 0.3221, 0.0672, 0.8227], ["P", "1a", 0.3811, 0.5059, 0.3152], ["P", "1a", 0.604, 0.5118, 0.8162], ["P", "1a", 0.8241, 0.7956, 0.3127], ["P", "1a", 0.8843, 0.7929, 0.8181], ["O", "1a", 0.0861, 0.6546, 0.7982], ["O", "1a", 0.1286, 0.0445, 0.1443], ["O", "1a", 0.1484, 0.8619, 0.49], ["O", "1a", 0.1613, 0.0256, 0.8392], ["O", "1a", 0.1954, 0.6702, 0.1571], ["O", "1a", 0.2553, 0.1223, 0.3377], ["O", "1a", 0.2562, 0.2903, 0.8025], ["O", "1a", 0.3563, 0.4853, 0.5008], ["O", "1a", 0.3636, 0.0973, 0.6382], ["O", "1a", 0.4431, 0.4689, 0.7973], ["O", "1a", 0.4663, 0.2756, 0.345], ["O", "1a", 0.5141, 0.8887, 0.9853], ["O", "1a", 0.5298, 0.7385, 0.6357], ["O", "1a", 0.5481, 0.5469, 0.2822], ["O", "1a", 0.5871, 0.544, 0.9816], ["O", "1a", 0.6229, 0.9167, 0.3406], ["O", "1a", 0.7304, 0.9053, 0.6372], ["O", "1a", 0.8022, 0.3376, 0.8376], ["O", "1a", 0.8263, 0.6295, 0.274], ["O", "1a", 0.8344, 0.9783, 0.1534], ["O", "1a", 0.8631, 0.617, 0.9802], ["O", "1a", 0.8642, 0.9697, 0.8436], ["O", "1a", 0.901, 0.2701, 0.2728], ["O", "1a", 0.986, 0.6545, 0.497]], "relaxed_in": "r²SCAN+U (U = 2.4 eV on Ni and 1 eV on V)", "before_relaxation": {"source": "a calculated one from the Materials Project", "space_group": "R3", "cell": {"a": 8.559, "c": 21.7}, "sites": [["Ni", "3a", 0, 0, 0], ["V", "3a", 0, 0, 0.219], ["V", "3a", 0, 0, 0.4992], ["V", "3a", 0, 0, 0.7188], ["P", "9b", 0.0004, 0.7179, 0.6085], ["P", "9b", 0.0006, 0.2819, 0.1079], ["O", "9b", 0.016, 0.8304, 0.5505], ["O", "9b", 0.0327, 0.1944, 0.7672], ["O", "9b", 0.0347, 0.8404, 0.2673], ["O", "9b", 0.046, 0.2159, 0.0503], ["O", "9b", 0.1615, 0.4772, 0.119], ["O", "9b", 0.1675, 0.7026, 0.6105], ["O", "9b", 0.1689, 0.4702, 0.8327], ["O", "9b", 0.1692, 0.6988, 0.3332]]}}, "values": {"formation_energy_eV_per_atom": -2.238, "energy_above_hull_meV_per_atom": 60, "band_gap_eV": 0.46, "gap_is_direct": false, "least_direct_gap_eV": 0.47, "density_g_per_cm3": 3.09, "volume_Å3_per_atom": 12.36, "magnetic_order": "ferromagnetic", "kind_of_order_is_decided_in_this_method": true, "net_moment_μB_per_formula_unit": 1.0, "dimensions_of_bonding": 3, "is_polar": true, "nearest_neighbours_Å": {"P–O": 1.48, "V–O": 1.8, "Ni–O": 1.89}, "neighbours": {"Ni": "6 O at 1.89 to 2.04 Å [NiO₆ octahedron]", "V1, V2 and V3": "6 O at 1.80 to 1.93 Å [VO₆ octahedron, angles 86 to 95°]", "P1, P2, P3, P4, P5 and P6": "4 O at 1.48 to 1.56 Å", "O1, O3, O6, O7, O8, O9, O10, O11, O12, O13, O14, O15, O16, O17, O19, O21, O23 and O24": "1 P at 1.52 to 1.56 Å and 1 V at 1.80 to 1.93 Å (P–O–V 142 to 158°)", "O2, O4, O5, O18, O20 and O22": "1 P at 1.48 to 1.51 Å and 1 Ni at 1.89 to 2.04 Å (P–O–Ni 136 to 140°)"}, "lowest_mixture_of_other_formulas": [{"formula": "VO(PO4)", "space_group": "P4/n", "share_of_atoms": 0.618, "formation_energy_eV_per_atom": -2.397, "structure_is_from": "the Materials Project"}, {"formula": "NiP4O11", "space_group": "P2_1/c", "share_of_atoms": 0.235, "formation_energy_eV_per_atom": -2.228, "structure_is_from": "the Materials Project"}, {"formula": "NiP2O6", "space_group": "C2/c", "share_of_atoms": 0.132, "formation_energy_eV_per_atom": -2.215, "structure_is_from": "the Materials Project"}, {"formula": "O2", "share_of_atoms": 0.015}], "energy_above_that_mixture_meV_per_atom": 60}, "notes_on_the_results": {"notes": ["DFT reaches this structure both by itself and after a learned potential has taken the relaxation's first steps. No distortion of lower symmetry was looked for, except any that an order of spins or orbitals brings, so the crystal may be unstable against one.", "The crystal's relaxation began in space group R3 with 34 atoms in the primitive cell, and didn't keep that symmetry.", "Through its 6 O, Ni shares corners with 6 P. Through its 6 O, each V shares corners with 6 P. Through its 4 O, each P shares corners with 1 Ni and 3 V.", "No other structure of this formula was found to lie lower.", "The spins lie 8.2 Å or more apart and hardly couple, so they would be paramagnetic at all but the lowest temperatures.", "The starting structure's symmetry leaves electrons in a partly filled degenerate level, so strains that split it were tried too, and led to this state.", "Occupations of the d shells' natural orbitals, out of 1 for each spin, with U = 2.4 eV on Ni and 1 eV on V: Ni, majority 1.00 × 3, 0.99, 0.62 and minority 1.00 × 3, 0.26, 0.19; V1, 0.34, 0.33, 0.28 × 3 in both spins; V2, majority 0.35, 0.34, 0.30, 0.28 × 2 and minority 0.34 × 2, 0.28, 0.27 × 2; V3, 0.35 × 2, 0.29, 0.27, 0.26 in both spins.", "The electrons with a U may settle in several states, and this is the lowest that a search found in this cell. The orbitals with a U have less symmetry than the starting structure, and the atoms were free to follow.", "The band gap is indirect, from a point near k = (0.19, −0.24, 0) to the zone-boundary point k = (0, 0.5, 0). At their nearest, the two edges' k-points lie 0.23 Å⁻¹ apart. Both edges of the gap belong to the majority spin. The least direct gap within one spin lies at the zone-boundary point k = (0, 0.5, 0). Here k is in the reciprocal axes of the conventional cell."]}, "run_times": {"relaxation_and_ground_state": ["The learned potential PET-OMat, first guess at the structure, which DFT may not use (34 atoms): 25 s on 4 vCPUs (AMD EPYC).", "r²SCAN+U single point, 9 runs (34 atoms): from 10 s (4×4×4 k-mesh, light settings) to 62 s (4×4×4 k-mesh, spin-polarised, light settings) on 16 vCPUs (AMD EPYC), summing to 4.7 min.", "r²SCAN+U search for the lowest filling of the orbitals, 4 runs (34 atoms, spin-polarised, light settings): from 68 s (8 k-points) to 6.4 min (9 k-points) on 4 vCPUs (AMD EPYC), summing to 18 min.", "r²SCAN+U relaxation, 2 runs (34 atoms, spin-polarised): 8.4 min (98 k-points, 11 steps) and 11 min (50 k-points, 13 steps) on 16 vCPUs (AMD EPYC).", "r²SCAN+U single point, 11 runs (spin-polarised): from 29 s (34 atoms, 4×4×4 k-mesh, light settings) to 4.6 min (68 atoms, 32 k-points, light settings) on 16 vCPUs (AMD EPYC), summing to 12 min.", "r²SCAN+U single point, 2 runs (spin-polarised, light settings): 14 min (68 atoms, 32 k-points) and 73 min (136 atoms, 16 k-points) on 32 vCPUs (Intel Xeon).", "r²SCAN+U single point, with its SCF unconverged (136 atoms, 16 k-points, spin-polarised, light settings): 51 min on 16 vCPUs (AMD EPYC).", "r²SCAN+U relaxation, 5 runs (spin-polarised): from 1.7 min (34 atoms, 48 k-points, 8 steps) to 15 min (68 atoms, 60 k-points, 16 steps) on 16 vCPUs (AMD EPYC), summing to 27 min.", "r²SCAN+U single point, 32 runs: from 14 s (34 atoms, 48 k-points, light settings) to 3.0 min (68 atoms, 72 k-points, spin-polarised) on 16 vCPUs (AMD EPYC), summing to 27 min.", "r²SCAN+U single point with band energies, 2 runs (34 atoms, 5×5×5 k-mesh, spin-polarised): 98 s (bands at 39 k-points) and 2.7 min (bands at 231 k-points) on 16 vCPUs (AMD EPYC).", "Together these used 86 vCPU-hours."]}}